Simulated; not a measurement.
{"material": "amorphous SiO₂/largely crystalline HfO₂ with an oxide layer of 50% Dy and 50% Ta", "family": "dipole layers between amorphous silica and largely crystalline hafnia", "design": {"dopant": "Ta", "codopant": "Dy", "share": 50}, "added_cations_1e14_per_cm2": {"Dy": 3.63, "Ta": 3.63}, "method": "Learned potentials made this structure. NEP89 quenched the two films, and PET-MAD relaxed them, and then, with every mass set to 25 u, melted the middle of the stack at 5000 K, held it at 3200 K for 4.5 ps, cooled it to 1400 K in 9 ps and then to 100 K, and relaxed it. r²SCAN in our DFT code at 500 eV (PAW, Γ point, dipole correction) then relaxed it for up to 12 steps, towards 0.12 eV/Å. Atoms tagged 0 stayed where the potentials put them, and those tagged 2 moved as one body. The undoped stacks' and crystalline oxides' values were calculated beforehand in our DFT code, with the same PAW files. A threshold shift is the vacuum step of a blank, which is the same stack with a layer of HfO₂, less this stack's. The learned potential is poor for open 4f shells, so it melted Y in place of Dy, and only the DFT relaxation tells the two apart. There Dy is trivalent, with its 4f electrons held in the core, so their levels are left out of the gap.", "check_against_measurements": "This method missed its check: for six elements, differences between mean shifts were 0.32 V off, where 0.25 was allowed and predicting no change gives 0.44. That supports a large change's direction, and not its size. The other quantities are unchecked. Measured with Dy alone, in other stacks: about −0.25 V from a 1 nm cap, of which an unknown share reached the interface (Van Elshocht et al., Journal of Vacuum Science and Technology B 27, 209, 2009).", "limits": "There is no silicon channel, gate metal or fixed charge, and the layer was put at the interface by hand. The potentials have no explicit long-range electrostatics. PET-MAD's energies favour large dipoles more than r²SCAN's do, so it probably exaggerates differences between layers. The slab's free faces can set its gap. The melt's height is fixed by an assumed volume for each oxide, which the added thickness mostly repeats.", "note": "This is one small glass. Its step scatters from glass to glass by 0.6 to 1.2 V, depending on the layer, so only the mean of many is a prediction. A state's shares are as our DFT code divides it among the atoms, and another division would give other shares.", "caution": "Some of these results are doubtful; see the notes after them.", "zero_of_the_shifts": "The blank only adds HfO₂ to HfO₂, which should shift nothing, yet its vacuum step lies 0.26 ± 0.05 V from that of the stack with no layer, for an unknown cause. So the zero of these shifts is unsure by about that much, and those from the blank were mostly more negative than the measured ones. This layer's mean shift is negative from the blank and positive from the stack with no layer, so the calculation doesn't show which way it moves a threshold.", "threshold_shift_of_all_cells_V": {"mean": -0.116, "standard_error": 0.074, "cells": 128, "mean_from_the_stack_with_no_layer": 0.149}, "r2SCAN": {"vacuum_step_hafnia_less_silica_eV": -0.167, "slab_gap_eV": 3.352, "highest_filled_state_shares": {"O": 0.96, "Si": 0.0, "Hf": 0.04, "Ta": 0.0, "Dy": 0.0}, "lowest_empty_state_shares": {"O": 0.53, "Si": 0.47, "Hf": 0.0, "Ta": 0.0, "Dy": 0.0}, "threshold_shift_V": -0.839, "largest_force_left_eV_per_angstrom": 0.292, "dopants": {"Dy": {"effective_coordination_number": 5.31, "oxygen_bond_angstrom": 2.249, "share_of_its_oxygens_on_Si": 0.32, "share_of_its_oxygens_on_Hf": 0.37}, "Ta": {"effective_coordination_number": 4.21, "oxygen_bond_angstrom": 1.89, "share_of_its_oxygens_on_Si": 0.11, "share_of_its_oxygens_on_Hf": 0.56}}, "Si_O_Si_bridges": 44, "oxygens_on_one_Si": 7, "O_O_bonds": 0}, "structure_from_the_learned_potentials": {"cell_angstrom": [10.5, 10.5, 30.0], "elements": "O Si O Si O O O O O O Si O Si O O O O Si O Si O O O Si O O Si O O O O Si Si Si O O Si O Si O O O O O O O Si Si Si O Si O Si Si O Si O O O O Si O Si Si O O O O O O Si O O Hf O O Hf Hf Hf Hf O Hf O O Hf O Hf Hf Hf Hf O Hf O O O Hf O O Hf Hf O O O O O O O O O O O Hf Hf O O O O O Hf O Hf Hf O Hf Hf O O O Hf O O O O O O O Hf O O O O O O O O Ta Dy O Ta Ta O Dy O O O O O O O O Ta Dy O O Dy O O O", "tags": "011100111010010010100100011001100000111000110001110100000111101111111011211212222112122221111221122112222122121211212221211211122221121111121211111111111111111111111111", "positions_angstrom": [[3.092, 1.121, 7.849], [0.154, 8.548, 11.69], [5.353, 5.831, 10.061], [5.696, 9.132, 10.907], [2.183, 6.984, 6.057], [3.866, 6.94, 8.098], [1.654, 2.352, 9.656], [9.973, 7.88, 10.393], [3.862, 1.784, 10.915], [9.058, 6.115, 8.766], [2.852, 9.494, 11.0], [5.565, 9.463, 7.69], [1.804, 0.98, 8.814], [0.461, 5.41, 10.497], [3.583, 2.873, 6.034], [0.832, 9.074, 6.696], [8.508, 3.603, 11.019], [8.568, 6.41, 7.256], [1.97, 10.271, 9.865], [7.041, 9.083, 8.252], [3.903, 4.361, 8.331], [10.284, 7.76, 13.077], [1.005, 6.893, 8.369], [4.42, 4.039, 6.817], [9.868, 6.897, 6.367], [5.829, 7.855, 11.876], [5.365, 1.628, 11.535], [9.535, 0.22, 5.688], [8.294, 2.97, 8.317], [1.346, 1.74, 12.146], [4.208, 9.019, 10.246], [8.001, 0.454, 6.22], [0.483, 0.132, 6.422], [3.167, 1.306, 6.243], [6.786, 10.088, 5.483], [8.024, 4.979, 6.633], [1.864, 5.349, 11.34], [7.304, 5.716, 11.766], [8.185, 4.54, 12.42], [7.524, 7.674, 7.498], [7.779, 2.079, 6.042], [0.487, 0.898, 7.869], [6.915, 8.969, 9.832], [9.626, 5.121, 12.818], [7.997, 10.326, 7.75], [5.934, 3.531, 7.024], [3.774, 6.914, 6.453], [7.716, 2.944, 9.843], [2.369, 2.406, 11.107], [1.77, 8.347, 11.527], [7.532, 3.424, 6.966], [4.858, 5.566, 12.737], [3.947, 5.738, 9.205], [5.308, 9.598, 6.093], [4.627, 8.132, 5.742], [0.841, 7.464, 6.845], [4.285, 0.281, 5.676], [5.894, 0.094, 11.578], [3.244, 10.12, 12.414], [10.273, 10.088, 11.885], [0.118, 0.891, 12.807], [4.343, 5.45, 5.989], [10.404, 6.571, 9.523], [5.764, 6.24, 11.62], [6.366, 2.24, 10.219], [1.597, 5.949, 12.827], [2.51, 3.914, 11.602], [2.868, 6.087, 10.335], [9.188, 0.124, 15.42], [1.712, 0.873, 5.611], [0.114, 6.205, 13.453], [7.518, 3.902, 13.735], [3.792, 3.129, 22.511], [6.62, 8.405, 18.965], [2.732, 4.922, 20.91], [8.992, 8.375, 24.465], [1.388, 8.278, 19.004], [10.289, 3.124, 24.093], [2.378, 8.377, 22.992], [5.041, 3.125, 24.095], [6.513, 10.125, 22.703], [6.549, 1.363, 19.16], [8.646, 4.663, 16.985], [9.041, 6.624, 22.508], [9.297, 10.115, 20.453], [8.992, 1.377, 24.465], [10.289, 6.624, 24.093], [10.29, 10.124, 24.094], [7.626, 1.375, 22.99], [1.268, 4.911, 19.364], [2.627, 8.317, 20.776], [4.124, 3.149, 20.398], [5.175, 8.307, 20.519], [9.041, 10.124, 22.508], [3.743, 8.378, 24.469], [6.733, 4.663, 18.249], [0.087, 3.186, 18.913], [3.743, 4.881, 24.469], [2.377, 4.878, 22.994], [4.049, 6.638, 20.376], [7.823, 10.175, 19.1], [0.933, 4.875, 24.516], [3.743, 1.378, 24.468], [8.993, 4.876, 24.466], [1.264, 6.627, 22.704], [10.468, 3.008, 15.4], [9.043, 3.125, 22.507], [6.186, 8.374, 24.513], [1.434, 4.715, 17.256], [6.514, 3.124, 22.705], [10.417, 1.295, 20.565], [5.04, 10.124, 24.094], [1.361, 1.457, 19.147], [7.88, 8.312, 20.793], [6.185, 1.374, 24.516], [7.541, 6.49, 18.899], [1.264, 3.125, 22.706], [1.264, 10.127, 22.705], [7.627, 4.875, 22.99], [7.869, 1.428, 20.87], [2.376, 1.376, 22.994], [9.075, 6.558, 20.345], [10.412, 8.461, 20.421], [7.626, 8.375, 22.99], [3.988, 10.113, 20.338], [2.672, 6.564, 18.88], [5.162, 1.385, 20.686], [3.792, 10.126, 22.51], [5.04, 6.624, 24.094], [6.513, 6.624, 22.703], [3.792, 6.628, 22.509], [7.924, 4.859, 20.901], [10.294, 10.243, 18.338], [0.935, 8.375, 24.517], [5.184, 2.817, 18.562], [2.65, 1.428, 20.812], [9.171, 3.171, 20.426], [5.143, 4.994, 19.792], [10.385, 4.904, 20.788], [0.935, 1.374, 24.517], [5.341, 10.169, 18.791], [6.185, 4.874, 24.515], [1.85, 1.787, 17.094], [2.402, 10.135, 19.014], [7.53, 1.235, 17.074], [8.686, 10.217, 17.134], [2.582, 9.167, 14.183], [5.075, 7.341, 18.035], [10.346, 4.63, 16.319], [2.024, 1.647, 15.287], [2.006, 8.187, 16.949], [3.636, 3.722, 17.118], [0.928, 0.397, 14.169], [5.832, 4.288, 16.49], [4.174, 8.157, 15.176], [7.738, 3.113, 18.965], [0.08, 6.034, 15.05], [3.609, 5.618, 16.028], [3.253, 0.339, 15.306], [3.223, 3.067, 14.993], [3.688, 7.314, 16.72], [5.19, 4.14, 14.235], [5.511, 2.405, 12.894], [0.059, 6.549, 18.831], [8.411, 2.118, 14.97], [2.638, 3.23, 19.054], [7.692, 8.666, 17.125], [9.32, 1.743, 13.072]]}, "structure_after_r2SCAN": {"cell_angstrom": [10.5, 10.5, 30.0], "elements": "O Si O Si O O O O O O Si O Si O O O O Si O Si O O O Si O O Si O O O O Si Si Si O O Si O Si O O O O O O O Si Si Si O Si O Si Si O Si O O O O Si O Si Si O O O O O O Si O O Hf O O Hf Hf Hf Hf O Hf O O Hf O Hf Hf Hf Hf O Hf O O O Hf O O Hf Hf O O O O O O O O O O O Hf Hf O O O O O Hf O Hf Hf O Hf Hf O O O Hf O O O O O O O Hf O O O O O O O O Ta Dy O Ta Ta O Dy O O O O O O O O Ta Dy O O Dy O O O", "tags": "011100111010010010100100011001100000111000110001110100000111101111111011211212222112122221111221122112222122121211212221211211122221121111121211111111111111111111111111", "positions_angstrom": [[3.092, 1.121, 7.849], [0.22, 8.446, 11.695], [5.406, 5.866, 9.945], [5.712, 9.07, 10.88], [2.183, 6.984, 6.057], [3.866, 6.94, 8.098], [1.623, 2.252, 9.786], [9.939, 7.749, 10.471], [3.908, 1.74, 10.938], [9.058, 6.115, 8.766], [2.864, 9.373, 10.91], [5.565, 9.463, 7.69], [1.804, 0.98, 8.814], [0.528, 5.318, 10.434], [3.583, 2.873, 6.034], [0.832, 9.074, 6.696], [8.571, 3.582, 10.978], [8.568, 6.41, 7.256], [2.02, 10.208, 9.782], [7.041, 9.083, 8.252], [3.903, 4.361, 8.331], [10.451, 7.745, 13.155], [1.005, 6.893, 8.369], [4.42, 4.039, 6.817], [9.868, 6.897, 6.367], [5.873, 7.816, 11.86], [5.424, 1.56, 11.514], [9.535, 0.22, 5.688], [8.294, 2.97, 8.317], [1.51, 1.675, 12.367], [4.248, 8.931, 10.179], [8.001, 0.454, 6.22], [0.483, 0.132, 6.422], [3.167, 1.306, 6.243], [6.786, 10.088, 5.483], [8.024, 4.979, 6.633], [1.892, 5.287, 11.342], [7.363, 5.712, 11.622], [8.261, 4.583, 12.324], [7.524, 7.674, 7.498], [7.779, 2.079, 6.042], [0.487, 0.898, 7.869], [6.945, 8.935, 9.82], [9.673, 5.212, 12.714], [7.997, 10.326, 7.75], [5.934, 3.531, 7.024], [3.774, 6.914, 6.453], [7.751, 2.904, 9.843], [2.422, 2.332, 11.197], [1.79, 8.196, 11.346], [7.532, 3.424, 6.966], [4.877, 5.502, 12.546], [3.947, 5.738, 9.205], [5.308, 9.598, 6.093], [4.627, 8.132, 5.742], [0.841, 7.464, 6.845], [4.285, 0.281, 5.676], [5.907, 0.023, 11.542], [3.222, 9.959, 12.338], [10.385, 10.012, 11.786], [0.166, 0.754, 12.801], [4.343, 5.45, 5.989], [10.419, 6.511, 9.532], [5.823, 6.222, 11.508], [6.411, 2.181, 10.204], [1.65, 5.896, 12.821], [2.539, 3.857, 11.614], [2.912, 6.033, 10.362], [9.06, -0.027, 14.973], [1.712, 0.873, 5.611], [0.191, 6.152, 13.518], [7.586, 3.922, 13.606], [4.043, 3.038, 22.114], [6.826, 8.284, 18.635], [2.966, 4.889, 20.51], [9.244, 8.285, 24.068], [1.522, 8.24, 18.562], [10.54, 3.033, 23.697], [2.629, 8.286, 22.596], [5.292, 3.034, 23.698], [6.764, 10.034, 22.306], [6.718, 1.233, 18.782], [8.632, 4.42, 16.592], [9.293, 6.533, 22.111], [9.499, 10.029, 20.046], [9.243, 1.287, 24.068], [10.54, 6.533, 23.696], [10.542, 10.033, 23.697], [7.877, 1.284, 22.593], [1.514, 4.9, 18.985], [2.859, 8.238, 20.35], [4.322, 2.996, 20.014], [5.415, 8.192, 20.195], [9.292, 10.033, 22.111], [3.994, 8.287, 24.072], [6.923, 4.652, 17.864], [0.06, 3.358, 18.244], [3.994, 4.79, 24.073], [2.628, 4.787, 22.597], [4.279, 6.547, 19.968], [8.023, 10.046, 18.706], [1.185, 4.784, 24.119], [3.994, 1.287, 24.071], [9.244, 4.786, 24.069], [1.515, 6.536, 22.308], [10.572, 2.802, 15.21], [9.294, 3.034, 22.11], [6.437, 8.283, 24.117], [1.736, 4.658, 16.931], [6.766, 3.033, 22.308], [10.594, 1.276, 19.938], [5.292, 10.033, 23.698], [1.663, 1.317, 18.723], [8.125, 8.232, 20.406], [6.436, 1.284, 24.119], [7.806, 6.425, 18.526], [1.515, 3.034, 22.309], [1.515, 10.036, 22.308], [7.878, 4.784, 22.593], [8.121, 1.314, 20.47], [2.627, 1.285, 22.597], [9.322, 6.482, 19.976], [10.656, 8.398, 20.081], [7.877, 8.284, 22.594], [4.213, 9.984, 19.974], [2.873, 6.54, 18.463], [5.404, 1.25, 20.377], [4.043, 10.035, 22.113], [5.291, 6.533, 23.697], [6.764, 6.534, 22.306], [4.044, 6.537, 22.113], [8.147, 4.794, 20.505], [10.476, 9.897, 17.848], [1.186, 8.284, 24.121], [5.162, 2.472, 18.184], [2.881, 1.271, 20.411], [9.311, 3.118, 19.995], [5.314, 4.809, 19.38], [10.616, 4.764, 20.383], [1.186, 1.283, 24.121], [5.53, 10.014, 18.424], [6.436, 4.783, 24.119], [2.054, 1.749, 16.736], [2.618, 10.045, 18.58], [7.74, 1.146, 16.792], [8.801, 10.024, 16.717], [2.662, 8.98, 14.184], [5.286, 7.091, 17.788], [10.471, 4.296, 16.319], [2.16, 1.558, 14.904], [2.18, 8.071, 16.488], [3.743, 3.552, 16.789], [0.942, 0.166, 14.137], [5.933, 4.109, 16.228], [4.418, 8.061, 15.016], [7.754, 3.054, 18.676], [0.146, 5.824, 15.066], [3.864, 5.476, 15.654], [3.406, 0.275, 15.018], [3.345, 2.989, 14.635], [3.875, 7.11, 16.461], [5.266, 4.112, 14.055], [5.659, 2.287, 12.88], [0.25, 6.496, 18.457], [8.412, 2.116, 14.785], [2.701, 3.126, 18.777], [7.719, 8.543, 16.72], [9.401, 1.678, 12.918]]}, "notes_on_the_results": {"known_limit": "Where our DFT code holds a lanthanide's 4f shell in the core, it uses pslibrary's PAW files with an added f projector. That projector was set by agreement with VASP, so a repeat in VASP isn't wholly independent. "}, "run_times": ["melt and quench of 2 cells with the learned potential PET-MAD, 64 runs (168 atoms): 2,017 to 6,355 s each on 4 vCPUs (AMD EPYC, Intel Xeon).", "r²SCAN relaxation in our DFT code, 128 runs (168 atoms): 111 to 1,017 s each on 16 vCPUs (AMD EPYC, Intel Xeon).", "HSE06 single point in our DFT code, 4 runs (168 atoms): 610 to 1,222 s each on 16 vCPUs (AMD EPYC, Intel Xeon)."]}